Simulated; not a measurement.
{"formula": "Pd2Pt9Cu", "space_group": "P4/mmm", "property": "Bader charges", "method": {"name": "r²SCAN, with Bader's analysis of the density", "program": "our DFT code", "known_error": "In our tests on over 100 crystals, our DFT code's and VASP's mean charges of an element differed by 0.01 e in the median, and by about 0.3 e at most, in perchlorates, where our DFT code's match a calculation with all the electrons."}, "notes": ["Sites are numbered by element in the order of the structure's list, and are given only where an element's atoms differ by 0.05 e or more.", "A Bader charge is not an oxidation state: in a salt it's usually smaller, and in an alloy it also counts how the atoms share the space.", "Our own script averages the atoms' charges, and gives any maximum of the density on a bond between two like atoms of a non-metal or metalloid to those atoms.", "Electrons between the atoms, as in an electride, count as an atom's unless the density has a maximum there.", "The values leave out spin–orbit coupling."], "caution": "The crystal's structure or ground state is in some doubt; see the notes after the results.", "values": {"mean_charges_e": {"Pd": 0.19, "Pt": -0.1, "Cu": 0.5}, "charges_of_unlike_sites_e": {"Pt1": -0.12, "Pt2": -0.07, "Pt3": -0.08, "Pt4": -0.11}, "mean_basin_volumes_Å3": {"Pd": 13.4, "Pt": 15.8, "Cu": 9.8}}, "structure": {"cell": {"a": 3.896, "c": 11.787}, "sites": [["Pd", "2g", 0, 0, 0.3316], ["Pt", "1c", 0.5, 0.5, 0], ["Pt", "2e", 0, 0.5, 0.5], ["Pt", "2h", 0.5, 0.5, 0.3299], ["Pt", "4i", 0, 0.5, 0.161], ["Cu", "1a", 0, 0, 0]], "relaxed_in": "r²SCAN", "starting_structure": "a calculated one from the Alexandria database"}, "ground_state": {"method": "r²SCAN", "program": "our DFT code", "energy_above_hull_meV_per_atom": 4, "magnetic_order": "ferromagnetic", "kind_of_order_is_decided_in_this_method": false}, "notes_on_the_results": {"notes": ["The remaining notes are on the crystal's structure and ground state.", "The magnetic order is undecided, since the lowest states are too close to rank with confidence. DFT often gives a metal weak moments that the real one lacks, so this one's may not be real.", "The moments vanish in a run with spin–orbit coupling, so the magnetic order that is given may exist only without it."]}, "run_times": {"this_property": ["Our DFT code, r²SCAN single point with Bader charges (12 atoms, 486 k-points, spin-polarised): 56 s on 16 vCPUs (AMD EPYC)."]}}